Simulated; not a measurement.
{"formula": "Cs2SnVCl6", "space_group": "Fm-3m", "property": "refractive index and optical absorption", "method": {"name": "r²SCAN+U+rVV10 by independent particles, moved to HSE06's gap, without excitons, local fields, phonons or spin–orbit coupling", "program": "dft", "known_error": "We have no test on magnets, and in our tests on 54 other crystals with direct gaps over 1.2 eV, it missed the refractive index measured below the gap by 3% on average."}, "notes": ["In a magnet one shift for all transitions is crude, and those within an ion's own shell, which colour many such crystals, are missing. Its magnetic order, with its orbitals, has less symmetry than the given structure, and so adds to any difference between polarisations. Domains, or warmth, would average that part out.", "Spin–orbit coupling, which is left out, narrows the band gap by an estimated 0.09 eV, and may move the onsets by as much.", "The onsets share the error of HSE06's gap. In our tests on 44 magnetic insulators of 3d metals, HSE06 missed the measured gap, mostly an edge of absorption, by 0.7 eV on average, and was usually too wide.", "The remaining notes are on the crystal's structure and ground state.", "In our tests on five chlorides and bromides, the gap in r²SCAN with a U was up to 1.5 eV too narrow.", "r²SCAN+U+rVV10 can choose the wrong magnetic order, or give one to a crystal that really has none."], "caution": "Some of these results are doubtful; see the notes after them.", "values": {"refractive_index_at_long_wavelengths": 1.89, "electronic_permittivity": 3.56, "refractive_index_at_589_nm": 1.95, "abbe_number": 20, "onset_of_direct_absorption_at_1_per_μm_eV": 3.54, "onset_above_band_gap_eV": 0.07, "onset_of_direct_absorption_at_10_per_μm_eV": 4.56, "direct_absorption_at_589_nm_per_μm": 0, "efficiency_of_an_ideal_solar_cell_0.5_μm_thick_by_direct_absorption_percent": 0.9}, "structure": {"cell": {"a": 10.536}, "sites": [["Cs", "8c", 0.25, 0.25, 0.25], ["Sn", "4a", 0, 0, 0], ["V", "4b", 0.5, 0.5, 0.5], ["Cl", "24e", 0.2632, 0, 0]], "relaxed_in": "r²SCAN+U+rVV10 (U = 1 eV on V)", "starting_structure": "a calculated one from the Alexandria database"}, "ground_state": {"method": "r²SCAN+U+rVV10", "program": "dft", "energy_above_hull_meV_per_atom": 33, "magnetic_order": "antiferromagnetic"}, "notes_on_the_results": {"notes": ["Every transition is moved up by 0.83 eV, which makes the least direct gap 3.53 eV, as in HSE06. The band gap in HSE06 is 3.47 eV, and without phonons nothing is absorbed between the two.", "The transition across r²SCAN+U+rVV10's least direct gap is weak: its Kane energy 2|p|²/m is 0.06 eV, as a mean over polarisations. That is summed over the 2 transitions within about 0.03 eV of the lowest. The first transition at that point whose mean Kane energy is 1 eV or more lies 1.15 eV higher.", "The polarisations' onsets lie close together: their spread, from where one reaches 1 per μm to where all do, is 0.01 eV.", "Up to 11 eV, the mean ε₂, smoothed by 0.1 eV, has peaks of 5.8 at 4.8 eV, 2.6 at 6.4 eV, 3.9 at 7.5 eV and 3.7 at 10.2 eV.", "The order of its spins splits polarisations that the given structure makes alike, so the spread of the onsets is unsure, and the birefringence may owe something to that order.", "The remaining notes are on the crystal's structure and ground state.", "The spins lie 7.5 Å or more apart and hardly couple, so they would be paramagnetic at all but the lowest temperatures."]}, "run_times": {"this_property": ["HSE06 single point with band energies (20 atoms, 16 k-points, bands at 5 k-points, spin-polarised): 61 s on 16 vCPUs (Intel Xeon).", "r²SCAN+U+rVV10 single point with independent-particle optics (20 atoms, 64 k-points, 200 bands, k·p interpolation between the k-points, spin-polarised): 41 s on 16 vCPUs (Intel Xeon).", "r²SCAN+U+rVV10 single point with independent-particle optics (20 atoms, 64 k-points, 1 k-point for the optics, 54 empty bands, spin-polarised): 35 s on 16 vCPUs (Intel Xeon).", "Together these used 37 vCPU-minutes."]}}